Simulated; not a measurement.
{"formula": "RhAs2O6", "space_group": "C2/m", "property": "band gap", "method": {"name": "HSE06, without phonons or spin–orbit coupling", "program": "dft", "known_error": "In our one test on a magnet of a 4d or 5d metal HSE06's gap was about 2 eV wider than the measured one, and in 44 magnetic insulators of 3d metals it missed by 0.7 eV on average."}, "notes": ["Whether the gap is direct is judged in the zone of the magnetic cell, which is twice as large as the crystal's primitive cell and folds its bands.", "An atomic sphere holds only a third to three quarters of a 4d or 5d ion's spin.", "The remaining notes are on the crystal's structure and ground state.", "r²SCAN can choose the wrong magnetic order, or give one to a crystal that really has none."], "caution": "The crystal's structure or ground state is in some doubt; see the notes after the results.", "values": {"band_gap_eV": 2.42, "gap_type": "indirect", "least_direct_gap_eV": 2.78, "sizes_of_the_largest_moments_within_atomic_spheres_μB": {"Rh": 0.72}}, "structure": {"cell": {"a": 4.927, "b": 8.241, "c": 4.582, "beta": 95.34}, "sites": [["Rh", "2a", 0, 0, 0], ["As", "4h", 0, 0.3344, 0.5], ["O", "4i", 0.3871, 0, 0.7195], ["O", "8j", 0.1679, 0.1838, 0.2774]], "relaxed_in": "r²SCAN", "starting_structure": "a calculated one from the Open Quantum Materials Database"}, "ground_state": {"method": "r²SCAN", "program": "dft", "energy_above_hull_meV_per_atom": 62, "band_gap_eV": 0.82, "magnetic_order": "antiferromagnetic"}, "notes_on_the_results": {"notes": ["The remaining notes are on the crystal's structure and ground state.", "The crystal's relaxation began in space group P-31m with 9 atoms in the primitive cell, and didn't keep that symmetry.", "Against the structure on which the magnetic orders were first compared, the lowest one's relaxation strains the crystal by up to 5.9% and shifts atoms by up to 0.10 Å.", "The ground state leaves out spin–orbit coupling, which is strong on Rh, and can change or remove the moments, and with them the order and any gap."]}, "run_times": {"this_property": ["HSE06 single point with band energies (18 atoms, 45 k-points, bands at 7 k-points, spin-polarised): 2.0 min on 16 vCPUs (Intel Xeon).", "PBEsol+U single point (18 atoms, 18 k-points, spin-polarised): 20 s on 4 vCPUs (Intel Xeon).", "PBEsol+U single point (18 atoms, 18 k-points, spin-polarised): 3 s on 16 vCPUs (Intel Xeon).", "PBEsol+U search for the lowest filling of the orbitals (18 atoms, 18 k-points, spin-polarised, light settings): 26 s on 4 vCPUs (Intel Xeon).", "HSE06 single point with band energies (18 atoms, 45 k-points, bands at 7 k-points, spin-polarised): 2.9 min on 16 vCPUs (Intel Xeon).", "Together these used 84 vCPU-minutes."]}}